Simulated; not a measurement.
{"formula": "Hf2PdSb3", "space_group": "P-4m2", "property": "surface energy and work function", "of": {"face": "(1 0 1)", "terminations": ["Sb, with Pd at 0.43 Å beneath it as cut", "Sb, with Sb at 0.43 Å and Hf at 1.28 Å beneath it as cut"]}, "method": {"name": "r²SCAN on a slab", "program": "dft", "known_error": "In our r²SCAN tests, work functions were 0.2 eV too low on average and up to 0.7 (37 faces of 16 crystals), and five elements' mean surface energies within 21% of measurement; compounds' are untested."}, "notes": ["The surface stress is rough: in our test on one face of a metal, it went from 0.8 to 1.9 N/m with the mesh and the thickness.", "The cut breaks 13.5 Hf–Sb (2.96 to 2.99 Å), 5.4 Pd–Sb (2.78 Å) and 2.7 Hf–Pd (2.99 Å) bonds per nm², for the two new faces together.", "The slab's two sides differ, so its energy and stress are their means, and any pair of numbers is in the order of the terminations.", "The slab is bare and stoichiometric. A learned potential (PET-OMat) chose its cut and starting positions, from which r²SCAN relaxed it, with its middle held. A reconstruction may have been missed, and no other thickness was tried.", "The values leave out spin–orbit coupling."], "caution": "Some of these results are doubtful; see the notes after them.", "structure": {"cell": {"a": 3.934, "c": 8.568}, "sites": [["Hf", "2g", 0, 0.5, 0.2622], ["Pd", "1a", 0, 0, 0], ["Sb", "1b", 0.5, 0.5, 0], ["Sb", "2g", 0, 0.5, 0.6209]], "relaxed_in": "r²SCAN", "starting_structure": "a calculated one from the Materials Project", "slab": {"atoms": 24, "thickness_A": 14.3, "surface_cell": {"a": 3.93, "b": 9.43, "gamma": 90.0}}}, "values": {"mean_surface_energy_J_per_m2": 1.13, "work_function_eV": [4.83, 4.72], "mean_tensile_surface_stress_averaged_over_directions_N_per_m": 0.6, "outer_atoms_move_out_from_slab_middle_A": [{"Sb": 0.65}, {"Sb": -0.18}]}, "ground_state": {"method": "r²SCAN", "program": "dft", "energy_above_hull_meV_per_atom": 91, "magnetic_order": "none"}, "notes_on_the_results": {"notes": ["Relaxing forms new Pd–Sb bonds of 2.70 Å in place of severed ones.", "It moves Sb atoms by up to 1.4 Å, so the values are of a face that has rearranged, and may no longer end as it was cut.", "Another cut of this face gives 1.15 J/m², as the mean of its two sides."]}, "run_times": {"this_property": ["The learned potential PET-OMat, first guess at the structure, which DFT may not use (6 atoms): 11 s on 4 vCPUs (AMD EPYC).", "The learned potential PET-OMat, screening and relaxations of candidate slabs, 3 runs (at most 112 atoms): from 48 s (1 face) to 2.9 min (12 faces) on 16 vCPUs, summing to 4.5 min.", "r²SCAN relaxation in a fixed cell, 5 runs (cell with vacuum): from 71 s (24 atoms, 50 k-points, 6 steps) to 5.1 min (48 atoms, 20 k-points, 9 steps) on 16 vCPUs (AMD EPYC), summing to 13 min.", "r²SCAN single point, 6 runs: from 37 s (12 atoms, 952 k-points) to 2.8 min (48 atoms, 56 k-points, cell with vacuum) on 16 vCPUs (AMD EPYC), summing to 9.5 min.", "r²SCAN single point (6 atoms, 1,666 k-points): 65 s on 4 vCPUs (AMD EPYC).", "r²SCAN single point, 3 runs: from 79 s (6 atoms, 1,596 k-points) to 5.3 min (12 atoms, 784 k-points) on 4 vCPUs (AMD EPYC), summing to 8.0 min.", "Together these used 7.7 vCPU-hours.", "These runs were for 5 cuts of its faces together."]}}